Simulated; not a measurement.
{"formula": "BaAgAu2", "space_group": "R-3m", "property": "relaxed structure and formation energy", "method": {"name": "r²SCAN", "program": "our DFT code", "known_error": "On alloys and other crystals with few anions or none in our tests, it missed measured formation enthalpies by 0.05 eV per atom and volumes by 1.5% on average. Its competing phases and elements may have used any of our builds. Put on one zero, their energies agreed within 0.13 meV per atom in nine of ten, but about one magnetic run in fifty ended in another state."}, "notes": ["A learned potential took the relaxation's first steps, and DFT finished it. No distortion of lower symmetry was looked for, except any that an order of spins or orbitals brings, so the crystal may be unstable against one.", "The values with spin–orbit coupling rest on a further run, with no atom moved. All the others leave it out. In our tests on six compounds, our DFT code and VASP differed by 0.01 eV per atom on average in the coupling's effect on the formation energy.", "The hull is built from a list of measured and predicted phases of these elements, in the same method. Most of those were relaxed by a learned potential and then loosely by DFT, which in a few left the potential's cell as it was.", "In our tests the cohesive energies of 22 transition metals missed by 0.4 eV per atom on average, and a compound carries its elements' errors in proportion.", "The states at the Fermi level are averaged over about 0.1 eV.", "The formation energy is relative to bcc Ba, fcc Ag and fcc Au.", "Our list of phases has no other structure of this formula, so none was compared."], "structure": {"cell": {"a": 4.746, "c": 16.275}, "sites": [["Ba", "3a", 0, 0, 0], ["Ag", "3b", 0, 0, 0.5], ["Au", "6c", 0, 0, 0.206]], "relaxed_in": "r²SCAN", "before_relaxation": {"source": "a calculated one from the Alexandria database", "space_group": "R-3m", "cell": {"a": 4.806, "c": 16.34}, "sites": [["Ba", "3a", 0, 0, 0], ["Ag", "3b", 0, 0, 0.5], ["Au", "6c", 0, 0, 0.2066]]}}, "values": {"formation_energy_eV_per_atom": -0.55, "energy_above_hull_meV_per_atom": 62, "cohesive_energy_eV_per_atom": 3.49, "band_gap_eV": 0.0, "states_at_fermi_level_per_eV_per_atom": 0.22, "unenhanced_sommerfeld_coefficient_mJ_per_K2_per_mol_of_atoms": 0.51, "density_g_per_cm3": 10.03, "volume_Å3_per_atom": 26.46, "magnetic_order": "none", "formation_energy_with_spin_orbit_eV_per_atom": -0.536, "band_gap_with_spin_orbit_eV": 0.0, "states_at_fermi_level_with_spin_orbit_per_eV_per_atom": 0.23, "dimensions_of_bonding": 3, "is_polar": false, "nearest_neighbours_Å": {"Ag–Au": 2.81, "Ba–Au": 3.35}, "neighbours": {"Ba": "8 Au (2 at 3.35 and 6 at 3.44 Å) and 6 Ag at 3.86 Å", "Ag": "6 Au at 2.81 Å and 6 Ba at 3.86 Å [distorted icosahedron]", "Au": "3 Ag at 2.81 Å, 3 Au at 3.03 Å and 4 Ba (1 at 3.35 and 3 at 3.44 Å)"}, "lowest_mixture_of_other_formulas": [{"formula": "BaAu2", "space_group": "P6/mmm", "share_of_atoms": 0.75, "formation_energy_eV_per_atom": -0.816, "structure_is_from": "the Materials Project"}, {"formula": "Ag", "share_of_atoms": 0.25}], "energy_above_that_mixture_meV_per_atom": 62}, "notes_on_the_results": {"notes": ["No lower state came from starting with parallel spins."]}, "run_times": {"relaxation_and_ground_state": ["The learned potential PET-MAD, first guess at the structure, which DFT may not use (4 atoms): 13 s on 4 vCPUs (AMD EPYC).", "Our DFT code, r²SCAN single point, 4 runs (4 atoms): from 7 s (108 k-points, spin-polarised) to 9 s (320 k-points, spin-polarised, light settings) on 4 vCPUs (AMD EPYC), summing to 31 s.", "Our DFT code, r²SCAN relaxation (4 atoms, 432 k-points, 4 steps): 12 s on 4 vCPUs (AMD EPYC).", "Our DFT code, r²SCAN relaxation (4 atoms, 1,960 k-points, 4 steps): 12 s on 16 vCPUs (AMD EPYC).", "Our DFT code, r²SCAN single point with band energies (4 atoms, 500 k-points, bands at 196 k-points): 12 s on 4 vCPUs (AMD EPYC).", "Our DFT code, r²SCAN single point with density of states (4 atoms, 1,600 k-points): 21 s on 4 vCPUs (AMD EPYC).", "Our DFT code, r²SCAN+SOC single point with density of states (4 atoms, 1,600 k-points): 22 s on 16 vCPUs (AMD EPYC).", "Together these used 15 vCPU-minutes."]}}